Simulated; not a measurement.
{"formula": "TlAg2SbCl6", "space_group": "R-3", "property": "refractive index and optical absorption", "method": {"name": "r²SCAN+rVV10 by independent particles, moved to HSE06's gap, without excitons, local fields, phonons or spin–orbit coupling", "program": "dft", "known_error": "In our tests on 54 crystals with direct gaps over 1.2 eV, it missed the refractive index measured below the gap by 3% on average, while Abbe numbers were about a quarter too high, and absorption near the edge was often only half the measured."}, "notes": ["If p, d or f levels of Tl and Sb form a band edge, spin–orbit coupling mixes them, which can shrink the spread between polarisations.", "The onsets share the error of HSE06's gap. In our tests on 80 compounds of Cu or Ag, HSE06 missed the measured gap by 0.35 eV on average, and was usually too narrow.", "In our tests on five halides of Tl or Pb, HSE06's gap with the coupling was 0.4 to 1.0 eV narrower than the measured one.", "Coordinates of k are in the reciprocal axes of the conventional cell.", "The remaining notes are on the crystal's structure and ground state.", "r²SCAN+rVV10 puts Cu's and Ag's filled d levels too high, so such a compound's gap is typically 1 to 2 eV too narrow, and can close.", "With spin–orbit coupling a gap in r²SCAN+rVV10 is usually too narrow, so it needn't be nearer the real one than the gap without."], "caution": "Some of these results are doubtful; see the notes after them.", "structure": {"cell": {"a": 7.04, "c": 19.49}, "sites": [["Tl", "3a", 0, 0, 0], ["Ag", "6c", 0, 0, 0.3207], ["Sb", "3b", 0, 0, 0.5], ["Cl", "18f", 0.0134, 0.3868, 0.0846]], "relaxed_in": "r²SCAN+rVV10", "starting_structure": "a calculated one from the Alexandria database"}, "values": {"refractive_index_at_long_wavelengths": 2.13, "electronic_permittivity": 4.52, "refractive_index_at_589_nm": 2.24, "refractive_index_at_589_nm_by_polarisation": {"across c": 2.23, "along c": 2.27}, "birefringence_at_long_wavelengths": 0.034, "birefringence_at_589_nm": 0.035, "abbe_number": 12, "onset_of_direct_absorption_at_1_per_μm_eV": 3.4, "onset_above_band_gap_eV": 0.2, "onset_of_direct_absorption_at_10_per_μm_eV": 3.51, "direct_absorption_at_589_nm_per_μm": 0, "efficiency_of_an_ideal_solar_cell_0.5_μm_thick_by_direct_absorption_percent": 1.6}, "ground_state": {"method": "r²SCAN+rVV10", "program": "dft", "energy_above_hull_meV_per_atom": 66, "magnetic_order": "none"}, "notes_on_the_results": {"notes": ["Every transition is moved up by 0.65 eV, which makes the least direct gap 3.40 eV, as in HSE06. The band gap in HSE06 is 3.20 eV, and without phonons nothing is absorbed between the two.", "The transition across r²SCAN+rVV10's least direct gap, at the zone-boundary point k = (0, 0.5, 1), is allowed: its Kane energy 2|p|²/m is 1.06 eV, as a mean over polarisations (1.6 across c and 0.02 along c).", "Some polarisation reaches 1 per μm at 3.40 eV, and at 3.50 eV all of them do, a spread of 0.10 eV. By axis, it is first reached at 3.40 eV across c and 3.50 eV along c.", "Up to 10 eV, the mean ε₂, smoothed by 0.1 eV, has peaks of 3.4 at 3.7 eV, 6.3 at 4.3 eV, 4.6 at 6.6 eV and 4.2 at 8.9 eV.", "Spin–orbit coupling, which is left out, narrows the least direct gap by 0.33 eV, and may move the onsets by as much. A solar cell's efficiency could be far from this one.", "The remaining notes are on the crystal's structure and ground state.", "The crystal's relaxation began in space group R3 with 10 atoms in the primitive cell, and ended within 0.03 Å of the higher symmetry of space group R-3."]}, "run_times": {"this_property": ["HSE06 single point with band energies (10 atoms, 50 k-points, bands at 3 k-points): 43 s on 16 vCPUs (Intel Xeon).", "r²SCAN+rVV10 single point with independent-particle optics (10 atoms, 4×4×4 k-mesh, 104 bands, k·p interpolation between the k-points): 73 s on 4 vCPUs (Intel Xeon).", "r²SCAN+rVV10 single point with independent-particle optics (10 atoms, 4×4×4 k-mesh, 1 k-point for the optics, 22 empty bands): 58 s on 4 vCPUs (Intel Xeon).", "Together these used 20 vCPU-minutes."]}}